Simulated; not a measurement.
{"formula": "Fe3Ir4", "space_group": "I4/mmm", "property": "relaxed structure and formation energy", "method": {"name": "r²SCAN", "program": "dft", "known_error": "On magnetic metals in our tests, it missed measured formation enthalpies by 0.08 eV per atom and volumes by 2% on average. Its competing phases and elements may have used one too. Put on one zero, their energies agreed within 0.13 meV per atom in nine of ten, but about one magnetic run in fifty ended in another state."}, "notes": ["A learned potential took the relaxation's first steps, and DFT finished it. No distortion of lower symmetry was looked for, except any that an order of spins or orbitals brings, so the crystal may be unstable against one.", "The values with spin–orbit coupling rest on a further run, with no atom moved and the spins started along c. All the others leave it out.", "The hull is built from a list of measured and predicted phases of these elements, in the same method. Most of those were relaxed by a learned potential and then loosely by DFT, which in a few left the potential's cell as it was.", "In our tests the cohesive energies of 22 transition metals missed by 0.4 eV per atom on average, and a compound carries its elements' errors in proportion.", "The states at the Fermi level are averaged over about 0.1 eV.", "A label such as Fe1 counts that element's sites, in the structure's order.", "The formation energy is relative to ferromagnetic bcc Fe and fcc Ir.", "Our list of phases has no other structure of this formula, so none was compared.", "r²SCAN puts the magnetic metals Cr, Fe and Co too low in energy beside many of their compounds, so one that has been made can seem unstable, most of all where that element is among its competing phases. In our tests, the formation energies of CoSb, Co₂P, Zr₂Co, HfCo₂, FeGe, FeSi and Cr₃Si lay about 0.1 to 0.2 eV per atom above measured ones, but those of Pt's alloys with Cr or Fe (CrPt₃, FePt, FePt₃ and Fe₃Pt) lay about as far below.", "r²SCAN can give a metal moments that are too large, or that the real one lacks, and can choose the wrong order."], "caution": "Some of these results are doubtful; see the notes after them.", "structure": {"cell": {"a": 2.771, "c": 24.396}, "sites": [["Fe", "2a", 0, 0, 0], ["Fe", "4e", 0, 0, 0.2813], ["Ir", "4e", 0, 0, 0.1507], ["Ir", "4e", 0, 0, 0.4283]], "relaxed_in": "r²SCAN", "before_relaxation": {"source": "a calculated one from the Alexandria database", "space_group": "I4/mmm", "cell": {"a": 2.72, "c": 25.386}, "sites": [["Fe", "2a", 0, 0, 0], ["Fe", "4e", 0, 0, 0.2826], ["Ir", "4e", 0, 0, 0.1478], ["Ir", "4e", 0, 0, 0.4293]]}}, "values": {"formation_energy_eV_per_atom": -0.036, "energy_above_hull_meV_per_atom": 140, "cohesive_energy_eV_per_atom": 6.11, "band_gap_eV": 0.0, "states_at_fermi_level_per_eV_per_atom": 0.84, "unenhanced_sommerfeld_coefficient_mJ_per_K2_per_mol_of_atoms": 1.98, "density_g_per_cm3": 16.6, "volume_Å3_per_atom": 13.38, "magnetic_order": "ferrimagnetic", "kind_of_order_is_decided_in_this_method": false, "net_moment_μB_per_formula_unit": 2.8, "formation_energy_with_spin_orbit_eV_per_atom": -0.042, "band_gap_with_spin_orbit_eV": 0.0, "states_at_fermi_level_with_spin_orbit_per_eV_per_atom": 0.84, "dimensions_of_bonding": 3, "is_polar": false, "nearest_neighbours_Å": {"Fe–Fe": 2.48, "Fe–Ir": 2.57}, "neighbours": {"Fe1": "8 Ir at 2.63 Å and 4 Fe at 2.77 Å [cuboctahedron]", "Fe2": "8 Fe (4 at 2.48 and 4 at 2.77 Å) and 4 Ir at 2.57 Å", "Ir1": "4 Fe at 2.57 Å and 8 Ir (4 at 2.75 and 4 at 2.77 Å)", "Ir2": "4 Fe at 2.63 Å and 8 Ir (4 at 2.75 and 4 at 2.77 Å) [cuboctahedron]"}, "lowest_mixture_of_other_formulas": [{"formula": "FeIr", "space_group": "Pm-3m", "share_of_atoms": 0.809, "formation_energy_eV_per_atom": -0.2, "structure_is_by_analogy": true}, {"formula": "FeIr7", "space_group": "Fm-3m", "share_of_atoms": 0.191, "formation_energy_eV_per_atom": -0.071, "structure_is_from": "Alexandria"}], "energy_above_that_mixture_meV_per_atom": 140}, "notes_on_the_results": {"notes": ["The magnetic order is undecided, since the lowest states are too close to rank with confidence."]}, "run_times": {"relaxation_and_ground_state": ["The learned potential PET-OMat, first guess at the structure, which DFT may not use (7 atoms): 13 s on 4 vCPUs (Intel Xeon).", "r²SCAN single point, 17 runs: from 6 s (7 atoms, 484 k-points, light settings) to 5.3 min (28 atoms, 144 k-points, spin-polarised, light settings) on 4 vCPUs, summing to 13 min.", "r²SCAN single point, 3 runs (spin-polarised): from 11 s (14 atoms, 256 k-points, light settings) to 37 s (28 atoms, 400 k-points) on 16 vCPUs (AMD EPYC), summing to 62 s.", "r²SCAN relaxation, 4 runs (spin-polarised): from 24 s to 44 s (both of those: 7 atoms, 400 k-points, 7 steps) on 4 vCPUs, summing to 2.3 min.", "r²SCAN relaxation (28 atoms, 120 k-points, spin-polarised, 6 steps): 46 s on 16 vCPUs (AMD EPYC).", "r²SCAN single point with band energies (7 atoms, 1,600 k-points, bands at 230 k-points, spin-polarised): 36 s on 4 vCPUs (Intel Xeon 6975P-C).", "r²SCAN single point with density of states (7 atoms, 288 k-points, 2,304-point k-mesh for the density of states, spin-polarised): 42 s on 4 vCPUs (Intel Xeon Platinum 8488C).", "r²SCAN+SOC single point with density of states (7 atoms, 288 k-points, 2,304-point k-mesh for the density of states): 2.5 min on 4 vCPUs (AMD EPYC 9R05).", "Together these used 1.7 vCPU-hours."]}}